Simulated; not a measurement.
{"formula": "Sr2NpMoO6", "space_group": "P2_1/c", "property": "band gap", "method": {"name": "HSE06, without phonons or spin–orbit coupling", "program": "dft", "known_error": "We have no test on such magnets, and in our tests on four magnetic dioxides of actinides HSE06 missed the measured gap by 0.3 eV on average."}, "notes": ["Spin–orbit coupling, which is left out, splits a partly filled f shell, and may change this gap markedly.", "An atomic sphere holds only a third to three quarters of a 4d or 5d ion's spin.", "Coordinates of k are in the reciprocal axes of the conventional cell.", "The remaining notes are on the crystal's structure and ground state.", "A partly filled 5f shell has several states in r²SCAN, and a calculation can end in one that is up to 0.1 eV per atom above the lowest, with another gap and another ranking of the magnetic orders.", "The ground state's moments on neptunium are the spins alone, without the orbital moments that spin–orbit coupling brings. The real moments on neptunium, and their order, may be quite different, or they may vanish.", "r²SCAN puts the filled 5f levels of neptunium too high and the empty ones too low, so the real gap may be much wider than r²SCAN's, as it was by 1.5 to 2 eV in our tests of three dioxides.", "r²SCAN+U can choose the wrong magnetic order, or give one to a crystal that really has none."], "caution": "Some of these results are doubtful; see the notes after them.", "values": {"band_gap_eV": 1.49, "gap_type": "direct", "valence_top_at": "zone-boundary point k = (0.5, 0.5, −0.5)", "conduction_bottom_at": "zone-boundary point k = (0.5, 0.5, −0.5)", "least_direct_gap_eV": 1.49, "band_gap_with_spin_orbit_eV": null, "sizes_of_the_largest_moments_within_atomic_spheres_μB": {"Np": 1.99, "Mo": 1.63}}, "structure": {"cell": {"a": 5.825, "b": 5.921, "c": 10.103, "beta": 125.02}, "sites": [["Sr", "4e", 0.2597, 0.0395, 0.7504], ["Np", "2a", 0, 0, 0], ["Mo", "2d", 0.5, 0, 0.5], ["O", "4e", 0.1675, 0.0266, 0.2515], ["O", "4e", 0.2535, 0.7077, 0.0443], ["O", "4e", 0.3375, 0.211, 0.0442]], "relaxed_in": "r²SCAN+U (U = 2.7 eV on Mo)", "starting_structure": "a calculated one from the Alexandria database"}, "ground_state": {"method": "r²SCAN+U", "program": "dft", "energy_above_hull_meV_per_atom": 0, "band_gap_eV": 0.89, "band_gap_with_spin_orbit_eV": 0.77, "magnetic_order": "ferromagnetic"}, "notes_on_the_results": {"notes": ["Both edges belong to the majority spin.", "The conduction bands are as low at Γ, to within 0.01 eV.", "HSE06 can hold up moments and open a false gap in a compound of a 4d or 5d metal that is really a metal, as many ruthenates and molybdates are.", "HSE06 with spin–orbit coupling isn't set up here for magnets. The change that the coupling makes in r²SCAN+U would leave a gap of 1.36 eV, but what it does to this partly filled shell there needn't hold in HSE06."]}, "run_times": {"this_property": ["HSE06 single point with band energies, 2 runs (20 atoms, 24 k-points, bands at 7 k-points, spin-polarised): 8.7 to 8.9 min each on 16 vCPUs (Intel Xeon).", "PBEsol+U single point, 2 runs (20 atoms, 8 k-points, spin-polarised): 28 s to 2.6 min each on 4 vCPUs (Intel Xeon).", "PBEsol+U search for the lowest filling of the orbitals (20 atoms, 8 k-points, spin-polarised, light settings): 5.6 min on 4 vCPUs (Intel Xeon).", "Together these used 5.3 vCPU-hours."]}}